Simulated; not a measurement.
{"formula": "ZnSe", "space_group": "F-43m", "property": "the elastic constants, and the bulk, shear and Young's moduli", "method": {"name": "small strains, starting from the crystal as relaxed in r²SCAN", "program": "VASP 6.6.1", "run_in": "r²SCAN", "as_run": ["VASP strained the relaxed crystal, in r²SCAN."], "in_general": "The cell is strained slightly along each independent direction, its atoms are relaxed, and the elastic constants are read from the stresses, in the ground state's own method and magnetic order. The moduli are Hill's means for a dense polycrystal at 0 K. They say how a perfect crystal gives at first, and nothing of when it yields or breaks. Our DFT code, VASP or ABINIT gives the forces and stresses, and our own scripts fit the constants to them. Outside our DFT code they also relax the atoms, and they correct VASP's stress for its cutoff."}, "notes": ["VASP strained the relaxed crystal, in r²SCAN."], "values": {"bulk_modulus_in_GPa": 66, "shear_modulus_in_GPa": 31, "Young's_modulus_in_GPa": 79}, "structure": {"cell": {"a": 5.668}, "sites": [["Zn", "4a", 0, 0, 0], ["Se", "4c", 0.25, 0.25, 0.25]], "relaxed_in": "r²SCAN", "starting_structure": "a measured one from the Crystallography Open Database"}, "notes_on_the_results": {"notes": ["Elastic constants in GPa (atoms relaxed under strains of about 1%): C₁₁ = 90.6, C₁₂ = 53.2, C₄₄ = 42.4.", "A polycrystal, by Hill's mean: bulk modulus 65.7 GPa, shear modulus 30.5 GPa, Young's modulus 79.2 GPa, Poisson's ratio 0.30."]}, "run_times": {"this_calculation": ["The learned potential PET-OMat, finite-difference Hessian to precondition DFT's relaxation, 2 runs (2 atoms): 10 s each on 4 vCPUs (AMD EPYC).", "VASP, r²SCAN relaxation in a fixed cell for the elastic constants, 2 runs (2 atoms, 7×7×7 k-mesh, 2 steps): 51 s each on 4 vCPUs (AMD EPYC).", "Together these used 8.1 vCPU-minutes."]}}